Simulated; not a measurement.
{"formula": "Sc2MgPd2", "space_group": "P4/mbm", "property": "relaxed structure and formation energy", "method": {"name": "r²SCAN", "program": "dft", "known_error": "On alloys and other crystals with few anions or none in our tests, it missed measured formation enthalpies by 0.05 eV per atom and volumes by 1.5% on average. Its competing phases and elements may have used any of our builds. Put on one zero, their energies agreed within 0.13 meV per atom in nine of ten, but about one magnetic run in fifty ended in another state."}, "notes": ["A learned potential took the relaxation's first steps, and DFT finished it. No distortion of lower symmetry was looked for, except any that an order of spins or orbitals brings, so the crystal may be unstable against one.", "The hull is built from a list of measured and predicted phases of these elements, in the same method. Most of those were relaxed by a learned potential and then loosely by DFT, which in a few left the potential's cell as it was.", "In our tests the cohesive energies of 22 transition metals missed by 0.4 eV per atom on average, and a compound carries its elements' errors in proportion.", "The states at the Fermi level are averaged over about 0.1 eV.", "The formation energy is relative to hcp Sc (ferromagnetic in r²SCAN, unlike the real metal; the moments lower that metal by about 40 meV per Sc atom), hcp Mg and fcc Pd (ferromagnetic in r²SCAN, unlike the real metal; the moments lower that metal by about 10 meV per Pd atom).", "Our list of phases has no other structure of this formula, so none was compared."], "structure": {"cell": {"a": 7.503, "c": 3.401}, "sites": [["Sc", "4g", 0.162, 0.662, 0], ["Mg", "2b", 0, 0, 0.5], ["Pd", "4h", 0.3643, 0.8643, 0.5]], "relaxed_in": "r²SCAN", "before_relaxation": {"source": "a calculated one, made by putting other elements into a structure from the Materials Project or the Crystallography Open Database and relaxing it with the learned potential PET-OMat", "space_group": "P4/mbm", "cell": {"a": 7.538, "c": 3.43}, "sites": [["Sc", "4g", 0.1611, 0.6611, 0], ["Mg", "2b", 0, 0, 0.5], ["Pd", "4h", 0.3642, 0.8642, 0.5]]}}, "values": {"formation_energy_eV_per_atom": -0.738, "energy_above_hull_meV_per_atom": 0, "cohesive_energy_eV_per_atom": 4.33, "band_gap_eV": 0.0, "states_at_fermi_level_per_eV_per_atom": 0.8, "unenhanced_sommerfeld_coefficient_mJ_per_K2_per_mol_of_atoms": 1.88, "density_g_per_cm3": 5.67, "volume_Å3_per_atom": 19.14, "magnetic_order": "none", "dimensions_of_bonding": 3, "is_polar": false, "nearest_neighbours_Å": {"Sc–Pd": 2.74, "Mg–Pd": 2.92}, "neighbours": {"Sc": "6 Pd (2 at 2.74 and 4 at 2.81 Å), 4 Mg at 3.29 Å and 3 Sc (2 at 3.40 and 1 at 3.44 Å)", "Mg": "4 Pd at 2.92 Å, 8 Sc at 3.29 Å and 2 Mg at 3.40 Å", "Pd": "6 Sc (2 at 2.74 and 4 at 2.81 Å), 1 Pd at 2.88 Å and 2 Mg at 2.92 Å"}, "lowest_mixture_of_other_formulas": [{"formula": "Sc3Mg2Pd3", "space_group": "P6_3/mcm", "share_of_atoms": 0.8, "formation_energy_eV_per_atom": -0.692, "structure_is_from": "Alexandria"}, {"formula": "ScPd", "space_group": "Pm-3m", "share_of_atoms": 0.2, "formation_energy_eV_per_atom": -0.908, "structure_is_from": "the Materials Project"}], "energy_above_that_mixture_meV_per_atom": -3}, "notes_on_the_results": {"notes": ["The relaxed crystal is itself among the listed phases, one from OQMD.", "No lower state came from starting with parallel or opposed spins."]}, "run_times": {"relaxation_and_ground_state": ["The learned potential PET-MAD, first guess at the structure, which DFT may not use (10 atoms): 10 s on 4 vCPUs (Intel Xeon).", "r²SCAN single point, 8 runs (10 atoms): from 10 s (192 k-points, light settings) to 43 s (192 k-points, spin-polarised, light settings) on 4 vCPUs (AMD EPYC), summing to 2.8 min.", "r²SCAN single point, 3 runs (20 atoms, 96 k-points, spin-polarised, light settings): 14 to 18 s each on 16 vCPUs (AMD EPYC), summing to 49 s.", "r²SCAN relaxation (10 atoms, 192 k-points, 5 steps): 22 s on 4 vCPUs (AMD EPYC).", "r²SCAN relaxation (10 atoms, 450 k-points, 5 steps): 12 s on 16 vCPUs (AMD EPYC).", "r²SCAN single point with band energies (10 atoms, 224 k-points, bands at 138 k-points): 7 s on 16 vCPUs (AMD EPYC).", "Together these used 31 vCPU-minutes."]}}